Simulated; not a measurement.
{"material": "amorphous Si₆₆N₂₀H₁₄ at 2.401 g/cm³", "family": "covalent amorphous films", "design": {"base": "Si", "second": "H", "second_percent": 14, "third": "N", "third_percent": 20, "fourth": null, "fourth_percent": 0, "packing": 98}, "nominal_atomic_percent": {"H": 14.0, "N": 20.0, "Si": 66.0}, "method": "One cell of this glass, which learned potentials quenched from the melt and DFT then relaxed. One cell's values scatter about the glass's. Springs hindered gas molecules from forming while it was hot, and where there is Si they also hinder any O from bonding to C or H. The density is an input. So fast a quench leaves far more dangling bonds than a real film has, and the composition may really crystallise or unmix. VASP then calculated the cells in r²SCAN+rVV10 at one k-point, without spin. A cell counts as relaxed if no force is over 0.15 eV/Å. A learned potential proposes how the ions follow a strain or a field, and directions in which it slides are pinned. That can leave one cell's modulus a fifth too high. The moduli are Voigt's averages, an upper bound. Neighbours are counted within 0.4 Å of the sum of their covalent radii but not across four-membered rings, and their means are over the atoms other than hydrogen. The mean bond length averages each kind of bond's median, and leaves out bonds to hydrogen. The formation energy is from the elements' crystals and molecules, whose runs had their own cutoff and k-meshes, with no correction. The electrons' responses are plain r²SCAN's. The spectrum is of independent electrons on a finer mesh, with the empty bands raised by HSE06's shift. The index is at 633 nm, from ε∞ in a finite field, with that spectrum's dispersion. A defect's absorption can pull a cell's index below √ε∞.", "check_against_measurements": {"summary": "Against measurements on deposited films, at their measured densities, this method's mean error, and its root-mean-square error in a change, were: Young's modulus 15% high and 31% (9 cases, and 4 with no value); index 31% high and 76% (10 cases, and 7 with no value); dielectric constant κ 4% low and 23% (13 cases, and 1 with no value). Over amorphous materials of all sorts, they were 1% high and 2% for 50 bond lengths, and 1% high and 13% for 53 coordination numbers. The index did no better than predicting no change. No formation energy or thermal conductivity was compared.", "properties": {"Young's modulus": {"bar": "missed, with an error in a change of 31%, against a bar of 22% and 143% for predicting no change", "least_change_taken_as_resolved": "37%"}, "dielectric constant κ": {"bar": "missed, with an error in a change of 23%, against a bar of 15% and 40% for predicting no change", "least_change_taken_as_resolved": "27%"}, "mean bond length": {"bar": "missed, with an error in a change of 2.7% among films, against a bar of 2% and 22% for predicting no change", "least_change_taken_as_resolved": "4%"}, "mean coordination number": {"bar": "missed, with an error in a change of 13% (15% among films), against a bar of 10% and 69% for predicting no change", "least_change_taken_as_resolved": "17%"}}, "failed": {"refractive index": "an error in a change of 76%, against a bar of 3.5% and 18% for predicting no change"}}, "atoms_in_the_cell": {"H": 15, "N": 23, "Si": 74}, "density_g_per_cm3": 2.401, "youngs_modulus_gpa": 127.113, "mean_coordination": 3.722, "mean_bond_length_angstrom": 2.114, "formation_energy_ev_per_atom": -0.209, "pressure_gpa": 0.541, "bulk_modulus_gpa": 86.05, "shear_modulus_gpa": 50.691, "failures": [], "structure_from_the_learned_potential": {"cubic_cell_side_angstrom": 11.866, "positions_angstrom": {"H": [[3.679, 4.257, 11.094], [9.846, 2.632, 11.567], [2.115, 5.605, 10.394], [5.781, 5.188, 3.722], [6.15, 8.402, 1.267], [5.776, 3.528, 0.171], [4.53, 6.621, 4.549], [8.449, 8.934, 0.287], [6.295, 0.373, 0.209], [11.601, 4.613, 0.6], [10.696, 4.818, 10.142], [3.253, 4.426, 8.513], [4.021, 2.66, 1.243], [10.01, 10.468, 1.211], [1.479, 11.339, 11.411]], "N": [[9.122, 7.694, 3.761], [6.913, 6.788, 11.229], [7.475, 2.062, 10.592], [7.345, 6.264, 5.541], [4.488, 6.356, 9.64], [8.506, 11.361, 11.085], [5.539, 3.719, 9.449], [5.298, 8.936, 10.201], [7.35, 6.253, 2.289], [7.976, 9.449, 9.248], [5.273, 8.1, 6.445], [11.792, 6.873, 11.041], [9.357, 5.898, 0.371], [6.4, 8.29, 3.963], [8.173, 4.374, 10.392], [6.859, 7.129, 8.452], [5.335, 5.269, 7.125], [9.86, 5.197, 2.966], [11.363, 7.138, 1.888], [8.076, 3.613, 1.337], [2.536, 8.162, 10.711], [6.156, 11.655, 9.508], [9.34, 6.875, 9.66]], "Si": [[9.192, 10.623, 9.647], [8.109, 2.964, 7.233], [10.415, 2.319, 7.377], [0.607, 3.143, 0.802], [4.449, 1.883, 6.911], [4.785, 4.02, 6.014], [0.843, 8.234, 1.672], [7.527, 7.021, 3.882], [8.197, 0.834, 3.626], [8.456, 3.127, 11.568], [0.563, 3.226, 8.437], [0.516, 5.581, 7.89], [9.9, 8.09, 6.89], [6.314, 9.956, 9.149], [2.879, 7.388, 2.431], [5.985, 11.299, 5.696], [3.256, 10.522, 8.174], [7.682, 2.96, 2.95], [1.27, 2.222, 10.516], [6.226, 6.721, 6.859], [9.668, 0.091, 7.604], [4.788, 3.279, 10.97], [0.84, 8.363, 11.224], [11.647, 1.011, 1.365], [8.404, 6.008, 10.807], [1.712, 7.453, 6.871], [7.208, 3.323, 9.406], [0.195, 0.14, 10.988], [10.497, 0.701, 3.436], [11.534, 10.905, 6.631], [7.88, 0.792, 6.09], [8.429, 4.926, 5.983], [9.35, 9.069, 4.82], [2.129, 2.185, 7.035], [8.426, 7.896, 8.607], [3.617, 9.506, 10.409], [5.182, 9.678, 7.174], [3.519, 1.349, 10.762], [3.198, 6.523, 10.798], [3.958, 3.87, 2.125], [7.185, 9.824, 4.305], [8.624, 5.214, 1.758], [1.784, 11.842, 2.104], [3.527, 9.417, 3.481], [0.149, 6.816, 5.095], [7.081, 0.437, 10.825], [9.416, 3.988, 4.143], [0.023, 8.956, 7.796], [4.683, 0.941, 4.43], [10.521, 6.777, 3.356], [1.403, 2.671, 4.72], [1.192, 9.886, 3.243], [4.821, 11.22, 2.411], [1.797, 11.767, 6.707], [11.024, 6.187, 0.526], [11.439, 9.952, 9.942], [4.624, 4.945, 8.661], [10.974, 6.201, 9.64], [11.131, 10.526, 4.394], [4.15, 6.022, 1.07], [1.748, 3.872, 2.728], [10.474, 5.844, 6.568], [4.62, 0.457, 8.863], [2.501, 4.601, 5.792], [10.964, 2.44, 5.007], [6.314, 6.949, 1.033], [1.871, 5.85, 3.905], [8.631, 10.359, 0.655], [5.588, 3.705, 3.806], [3.495, 11.369, 0.444], [5.883, 7.301, 9.914], [4.88, 8.04, 4.765], [7.165, 11.024, 2.366], [2.393, 0.551, 4.411]]}}, "structure_relaxed_by_dft": {"cubic_cell_side_angstrom": 11.866, "positions_angstrom": {"H": [[3.694, 4.232, 11.12], [9.88, 2.668, 11.555], [2.124, 5.57, 10.44], [5.802, 5.245, 3.712], [6.141, 8.428, 1.296], [5.815, 3.555, 0.173], [4.463, 6.645, 4.497], [8.48, 8.913, 0.307], [6.312, 0.373, 0.197], [11.619, 4.654, 0.679], [10.653, 4.788, 10.318], [3.224, 4.46, 8.523], [4.127, 2.68, 1.235], [10.022, 10.466, 1.233], [1.528, 11.247, 11.435]], "N": [[9.085, 7.69, 3.776], [6.906, 6.807, 11.243], [7.509, 2.055, 10.563], [7.319, 6.272, 5.552], [4.486, 6.363, 9.659], [8.513, 11.332, 11.074], [5.532, 3.707, 9.456], [5.304, 8.949, 10.2], [7.339, 6.262, 2.28], [7.994, 9.44, 9.219], [5.218, 8.08, 6.454], [11.793, 6.859, 11.067], [9.346, 5.901, 0.388], [6.376, 8.287, 3.974], [8.141, 4.383, 10.398], [6.873, 7.143, 8.456], [5.351, 5.278, 7.17], [9.853, 5.206, 2.964], [11.321, 7.209, 1.877], [8.064, 3.604, 1.324], [2.518, 8.16, 10.695], [6.182, 11.662, 9.477], [9.336, 6.857, 9.678]], "Si": [[9.208, 10.608, 9.63], [8.111, 2.957, 7.229], [10.401, 2.242, 7.366], [0.644, 3.058, 0.816], [4.473, 1.953, 6.893], [4.754, 4.105, 6.02], [0.807, 8.315, 1.639], [7.491, 7.006, 3.889], [8.199, 0.842, 3.613], [8.47, 3.128, 11.556], [0.543, 3.12, 8.412], [0.335, 5.442, 7.998], [9.932, 8.042, 6.87], [6.325, 9.953, 9.129], [2.88, 7.507, 2.323], [5.992, 11.253, 5.691], [3.291, 10.554, 8.196], [7.657, 2.964, 2.942], [1.307, 2.17, 10.495], [6.215, 6.728, 6.881], [9.679, 0.024, 7.582], [4.817, 3.273, 10.994], [0.818, 8.365, 11.2], [11.621, 0.953, 1.338], [8.38, 6.01, 10.829], [1.587, 7.074, 6.864], [7.207, 3.326, 9.389], [0.253, 0.085, 10.976], [10.507, 0.698, 3.462], [11.568, 10.843, 6.617], [7.864, 0.767, 6.095], [8.403, 4.926, 5.978], [9.341, 9.065, 4.83], [2.156, 2.087, 7.08], [8.455, 7.88, 8.603], [3.617, 9.511, 10.431], [5.171, 9.67, 7.168], [3.572, 1.342, 10.76], [3.19, 6.527, 10.814], [3.988, 3.873, 2.135], [7.184, 9.815, 4.278], [8.607, 5.206, 1.764], [1.845, 0.095, 2.122], [3.519, 9.467, 3.501], [0.144, 6.691, 4.999], [7.099, 0.436, 10.811], [9.39, 3.987, 4.141], [0.08, 8.885, 7.754], [4.669, 0.963, 4.541], [10.483, 6.805, 3.336], [1.409, 2.869, 4.891], [1.187, 9.98, 3.185], [4.803, 11.29, 2.419], [1.808, 11.714, 6.733], [11.009, 6.198, 0.556], [11.462, 9.915, 9.881], [4.613, 4.944, 8.69], [10.932, 6.135, 9.732], [11.124, 10.506, 4.383], [4.138, 6.033, 1.075], [1.778, 3.83, 2.734], [10.476, 5.784, 6.51], [4.656, 0.507, 8.821], [2.594, 4.978, 5.617], [10.973, 2.464, 4.998], [6.292, 6.972, 1.041], [1.854, 5.916, 3.657], [8.644, 10.348, 0.662], [5.596, 3.765, 3.821], [3.509, 11.357, 0.414], [5.884, 7.313, 9.918], [4.854, 8.05, 4.761], [7.168, 11.031, 2.356], [2.382, 0.659, 4.475]]}}, "run_times": ["melt and quenches on learned NEPs in LAMMPS, and an anneal on PET-MAD-S 1.6, 6 runs (111 to 112 atoms): 4,879 to 5,101 s each on 4 vCPUs (AMD EPYC).", "r²SCAN+rVV10 relaxation in VASP, 6 runs (111 to 112 atoms): 528 to 1,172 s each on 16 vCPUs (AMD EPYC).", "r²SCAN response to a field in VASP, 3 runs (111 to 112 atoms): 1,094 to 1,941 s each on 16 vCPUs (Intel Xeon).", "r²SCAN+rVV10 force constants in VASP, 3 runs (111 to 112 atoms): 797 to 872 s each on 16 vCPUs (AMD EPYC).", "r²SCAN+rVV10 elastic constants in VASP, 6 runs (111 to 112 atoms): 779 to 2,237 s each on 16 vCPUs (AMD EPYC, Intel Xeon).", "HSE06 levels in VASP, 4 runs (111 to 112 atoms): 118 to 188 s each on 16 vCPUs (AMD EPYC, Intel Xeon).", "r²SCAN optical spectrum in VASP, 4 runs (111 to 112 atoms): 373 to 624 s each on 16 vCPUs (AMD EPYC, Intel Xeon).", "r²SCAN response to a field in VASP, with no result: 67 s on 16 vCPUs (Intel Xeon)."]}